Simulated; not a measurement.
{"material": "amorphous SiO₂/largely crystalline HfO₂ with an oxide layer of 75% Zr and 25% Pm", "family": "dipole layers between amorphous silica and largely crystalline hafnia", "design": {"dopant": "Zr", "codopant": "Pm", "share": 25}, "added_cations_1e14_per_cm2": {"Pm": 1.81, "Zr": 5.44}, "method": "Learned potentials made this structure. NEP89 quenched the two films, and PET-MAD relaxed them, and then, with every mass set to 25 u, melted the middle of the stack at 5000 K, held it at 3200 K for 4.5 ps, cooled it to 1400 K in 9 ps and then to 100 K, and relaxed it. r²SCAN in our DFT code at 500 eV (PAW, Γ point, dipole correction) then relaxed it for up to 12 steps, towards 0.12 eV/Å. Atoms tagged 0 stayed where the potentials put them, and those tagged 2 moved as one body. The undoped stacks' and crystalline oxides' values were calculated beforehand in our DFT code, with the same PAW files. A threshold shift is the vacuum step of a blank, which is the same stack with a layer of HfO₂, less this stack's. The learned potential is poor for open 4f shells, so it melted La in place of Pm, and only the DFT relaxation tells the two apart. There Pm is trivalent, with its 4f electrons held in the core, so their levels are left out of the gap.", "check_against_measurements": "This method missed its check: for six elements, differences between mean shifts were 0.32 V off, where 0.25 was allowed and predicting no change gives 0.44. That supports a large change's direction, and not its size. The other quantities are unchecked. No measured shift was compared for Pm. No measured shift was compared for Zr.", "limits": "There is no silicon channel, gate metal or fixed charge, and the layer was put at the interface by hand. The potentials have no explicit long-range electrostatics. PET-MAD's energies favour large dipoles more than r²SCAN's do, so it probably exaggerates differences between layers. The slab's free faces can set its gap. The melt's height is fixed by an assumed volume for each oxide, which the added thickness mostly repeats.", "note": "This is one small glass. Its step scatters from glass to glass by 0.6 to 1.2 V, depending on the layer, so only the mean of many is a prediction. A state's shares are as our DFT code divides it among the atoms, and another division would give other shares.", "caution": "Some of these results are doubtful; see the notes after them.", "zero_of_the_shifts": "The blank only adds HfO₂ to HfO₂, which should shift nothing, yet its vacuum step lies 0.26 ± 0.05 V from that of the stack with no layer, for an unknown cause. So the zero of these shifts is unsure by about that much, and those from the blank were mostly more negative than the measured ones. This layer's mean shift is negative from the blank and positive from the stack with no layer, so the calculation doesn't show which way it moves a threshold.", "threshold_shift_of_all_cells_V": {"mean": -0.224, "standard_error": 0.069, "cells": 126, "mean_from_the_stack_with_no_layer": 0.037}, "r2SCAN": {"vacuum_step_hafnia_less_silica_eV": -1.327, "slab_gap_eV": 3.947, "highest_filled_state_shares": {"O": 0.94, "Si": 0.01, "Hf": 0.02, "Zr": 0.03, "Pm": 0.0}, "lowest_empty_state_shares": {"O": 0.29, "Si": 0.01, "Hf": 0.01, "Zr": 0.68, "Pm": 0.0}, "threshold_shift_V": 0.593, "largest_force_left_eV_per_angstrom": 0.105, "dopants": {"Pm": {"effective_coordination_number": 4.54, "oxygen_bond_angstrom": 2.337, "share_of_its_oxygens_on_Si": 0.2, "share_of_its_oxygens_on_Hf": 0.6}, "Zr": {"effective_coordination_number": 5.04, "oxygen_bond_angstrom": 2.073, "share_of_its_oxygens_on_Si": 0.41, "share_of_its_oxygens_on_Hf": 0.36}}, "Si_O_Si_bridges": 42, "oxygens_on_one_Si": 12, "O_O_bonds": 0}, "structure_from_the_learned_potentials": {"cell_angstrom": [10.5, 10.5, 29.0], "elements": "O O Si O O O O O O O Si O O O Si Si O O Si Si O O Si Si O O Si O Si Si O Si Si Si Si Si O Si Si O Si O Si O O O O O Si O O O O O O Si O O O O O O O Si O O Si O O O O O O Hf Hf Hf O O O Hf O O O O O Hf O O O Hf Hf Hf O O O Hf O O O O O Hf O O O O O O O Hf O O O O Hf O Hf O O Hf Hf O O O Hf O O O O O Hf O Hf Hf Hf Hf O Hf O O O Hf O Hf O O O O O O O O O Zr O O Zr Pm O O Pm Zr O Zr Zr Zr O", "tags": "10100010110100101111011010000011100011111111101011110000100000100001011122112221211122111112122221211212212122121111121221112222222111121112222111111111111111111111111", "positions_angstrom": [[8.347, 8.894, 9.831], [10.096, 2.97, 5.946], [0.185, 0.331, 10.848], [10.276, 7.886, 8.069], [8.275, 9.634, 7.426], [0.673, 5.413, 7.188], [9.764, 1.552, 10.257], [6.567, 9.819, 5.281], [1.053, 6.255, 9.643], [1.3, 0.845, 11.889], [7.968, 6.648, 6.295], [7.36, 6.046, 10.555], [10.433, 0.871, 7.491], [6.603, 4.826, 8.287], [6.705, 6.765, 11.88], [10.237, 1.318, 5.936], [2.31, 2.419, 14.325], [8.299, 1.831, 13.858], [7.121, 1.168, 12.96], [1.37, 4.886, 10.443], [8.426, 7.992, 5.439], [3.797, 2.302, 11.062], [5.02, 9.61, 13.515], [3.906, 7.888, 7.845], [4.3, 4.01, 12.994], [9.047, 0.356, 5.312], [1.273, 0.52, 8.322], [5.052, 3.951, 6.466], [8.095, 9.594, 5.813], [8.754, 8.41, 8.378], [6.171, 2.307, 12.35], [4.181, 8.292, 10.982], [3.182, 2.655, 9.602], [2.573, 0.771, 5.782], [4.541, 2.48, 6.916], [5.128, 10.182, 5.946], [1.23, 8.852, 14.012], [2.189, 2.441, 15.968], [8.301, 9.344, 11.374], [7.517, 8.185, 12.161], [6.868, 4.66, 9.88], [5.156, 7.071, 11.437], [4.982, 3.198, 11.783], [2.575, 4.159, 9.658], [1.865, 5.239, 11.966], [2.347, 10.496, 7.218], [6.198, 0.168, 13.857], [4.578, 6.407, 7.696], [9.478, 3.113, 9.876], [0.074, 3.966, 10.717], [5.508, 4.19, 10.622], [7.955, 3.49, 10.226], [7.896, 7.128, 7.864], [5.435, 1.147, 6.628], [3.135, 2.264, 6.12], [9.962, 4.317, 6.908], [7.616, 0.27, 11.69], [4.354, 2.448, 8.523], [2.32, 7.533, 7.606], [6.473, 6.124, 5.938], [8.878, 5.3, 6.185], [1.109, 0.936, 5.101], [4.204, 8.467, 9.352], [0.96, 6.769, 8.082], [9.624, 3.639, 8.355], [4.681, 8.892, 6.832], [5.628, 5.337, 7.089], [1.915, 1.783, 9.109], [3.78, 10.468, 5.022], [9.887, 9.663, 11.688], [7.278, 5.535, 18.006], [0.833, 10.066, 9.551], [5.698, 5.665, 21.967], [6.953, 2.163, 23.548], [8.43, 3.931, 18.29], [6.014, 2.184, 19.873], [8.422, 5.667, 22.154], [5.699, 2.164, 21.966], [5.661, 0.414, 23.923], [3.376, 7.231, 18.432], [5.66, 7.42, 23.923], [1.57, 0.164, 19.562], [9.748, 2.033, 18.256], [2.625, 8.104, 11.367], [0.406, 3.916, 23.915], [9.538, 7.416, 22.441], [10.034, 6.706, 12.607], [2.748, 1.136, 16.664], [8.621, 3.789, 16.206], [3.26, 0.634, 18.583], [8.3, 0.392, 18.503], [6.956, 9.162, 23.548], [0.262, 0.602, 14.964], [3.174, 2.166, 22.163], [5.702, 9.161, 21.965], [9.536, 3.916, 22.44], [0.407, 0.415, 23.916], [6.847, 7.571, 19.515], [8.423, 9.165, 22.155], [4.567, 3.888, 20.325], [9.648, 0.368, 20.298], [4.286, 7.418, 22.453], [2.267, 6.607, 16.675], [8.103, 7.414, 23.971], [2.848, 3.916, 23.975], [4.669, 5.607, 18.331], [5.66, 3.918, 23.924], [2.203, 2.526, 19.099], [8.101, 3.916, 23.967], [1.698, 9.164, 23.548], [9.996, 3.922, 20.201], [0.406, 7.415, 23.916], [7.003, 0.397, 20.136], [6.73, 9.639, 18.001], [6.081, 5.743, 19.8], [8.681, 0.276, 16.414], [0.436, 2.0, 19.823], [0.449, 5.66, 21.959], [2.829, 6.588, 13.997], [1.7, 5.663, 23.547], [6.955, 5.666, 23.548], [1.606, 7.593, 19.45], [4.684, 2.16, 18.292], [9.77, 9.291, 18.126], [9.537, 0.416, 22.442], [3.171, 9.168, 22.163], [2.847, 0.416, 23.978], [3.172, 5.667, 22.161], [0.446, 2.164, 21.961], [8.103, 0.414, 23.97], [4.287, 0.416, 22.454], [7.301, 2.168, 18.231], [1.091, 5.026, 16.717], [0.317, 9.079, 19.819], [5.72, 9.24, 19.801], [4.288, 3.918, 22.451], [2.075, 5.178, 18.818], [3.631, 3.869, 18.544], [4.563, 7.722, 16.798], [0.448, 9.161, 21.961], [8.419, 2.165, 22.154], [1.7, 2.165, 23.547], [2.846, 7.416, 23.976], [0.418, 5.815, 19.829], [0.676, 2.9, 16.332], [10.073, 5.374, 18.008], [5.143, 8.244, 14.334], [4.752, 9.55, 11.887], [1.764, 9.088, 16.553], [4.45, 7.314, 20.3], [3.593, 10.128, 14.204], [2.939, 3.866, 16.421], [6.941, 5.869, 13.178], [1.329, 7.35, 12.67], [3.968, 9.249, 18.657], [7.153, 3.96, 20.016], [3.227, 8.109, 15.384], [6.975, 7.659, 16.956], [0.765, 5.049, 14.756], [4.472, 0.581, 20.326], [8.897, 5.764, 14.252], [9.281, 1.981, 15.636], [9.72, 7.369, 20.343], [2.598, 4.601, 13.725], [1.789, 0.365, 13.724], [10.352, 9.298, 16.081], [9.165, 7.723, 15.667]]}, "structure_after_r2SCAN": {"cell_angstrom": [10.5, 10.5, 29.0], "elements": "O O Si O O O O O O O Si O O O Si Si O O Si Si O O Si Si O O Si O Si Si O Si Si Si Si Si O Si Si O Si O Si O O O O O Si O O O O O O Si O O O O O O O Si O O Si O O O O O O Hf Hf Hf O O O Hf O O O O O Hf O O O Hf Hf Hf O O O Hf O O O O O Hf O O O O O O O Hf O O O O Hf O Hf O O Hf Hf O O O Hf O O O O O Hf O Hf Hf Hf Hf O Hf O O O Hf O Hf O O O O O O O O O Zr O O Zr Pm O O Pm Zr O Zr Zr Zr O", "tags": "10100010110100101111011010000011100011111111101011110000100000100001011122112221211122111112122221211212212122121111121221112222222111121112222111111111111111111111111", "positions_angstrom": [[8.326, 8.892, 9.823], [10.096, 2.97, 5.946], [0.099, 0.366, 10.82], [10.276, 7.886, 8.069], [8.275, 9.634, 7.426], [0.673, 5.413, 7.188], [9.685, 1.591, 10.239], [6.567, 9.819, 5.281], [1.033, 6.264, 9.638], [1.235, 0.876, 11.836], [7.968, 6.648, 6.295], [7.241, 6.148, 10.534], [10.433, 0.871, 7.491], [6.603, 4.826, 8.287], [6.575, 6.842, 11.862], [10.237, 1.318, 5.936], [2.108, 2.553, 14.102], [8.253, 1.881, 13.71], [7.043, 1.239, 12.86], [1.368, 4.906, 10.445], [8.426, 7.992, 5.439], [3.758, 2.338, 11.056], [4.945, 9.708, 13.488], [3.906, 7.888, 7.845], [4.237, 4.097, 12.96], [9.047, 0.356, 5.312], [1.273, 0.52, 8.322], [5.052, 3.951, 6.466], [8.095, 9.594, 5.813], [8.754, 8.41, 8.378], [6.126, 2.418, 12.295], [4.067, 8.346, 10.979], [3.165, 2.671, 9.585], [2.573, 0.771, 5.782], [4.541, 2.48, 6.916], [5.128, 10.182, 5.946], [1.101, 8.907, 13.993], [1.972, 2.607, 15.731], [8.204, 9.393, 11.342], [7.373, 8.271, 12.137], [6.827, 4.728, 9.887], [5.015, 7.115, 11.458], [4.915, 3.279, 11.749], [2.562, 4.178, 9.64], [1.839, 5.33, 11.948], [2.347, 10.496, 7.218], [6.096, 0.296, 13.792], [4.578, 6.407, 7.696], [9.453, 3.164, 9.885], [0.086, 3.968, 10.719], [5.443, 4.258, 10.581], [7.957, 3.615, 10.268], [7.896, 7.128, 7.864], [5.435, 1.147, 6.628], [3.135, 2.264, 6.12], [9.962, 4.317, 6.908], [7.486, 0.317, 11.592], [4.354, 2.448, 8.523], [2.32, 7.533, 7.606], [6.473, 6.124, 5.938], [8.878, 5.3, 6.185], [1.109, 0.936, 5.101], [4.156, 8.489, 9.348], [0.96, 6.769, 8.082], [9.624, 3.639, 8.355], [4.681, 8.892, 6.832], [5.628, 5.337, 7.089], [1.909, 1.788, 9.096], [3.78, 10.468, 5.022], [9.775, 9.747, 11.695], [6.935, 5.67, 17.715], [0.772, 10.087, 9.546], [5.321, 5.757, 21.712], [6.576, 2.255, 23.294], [8.089, 4.094, 18.011], [5.687, 2.282, 19.623], [8.044, 5.759, 21.899], [5.321, 2.256, 21.712], [5.284, 0.506, 23.668], [3.034, 7.323, 18.258], [5.282, 7.512, 23.668], [1.225, 0.268, 19.348], [9.473, 2.087, 17.906], [2.504, 8.203, 11.35], [0.029, 4.008, 23.66], [9.16, 7.508, 22.187], [9.889, 6.835, 12.462], [2.529, 1.291, 16.39], [8.423, 3.936, 15.952], [2.901, 0.701, 18.332], [7.966, 0.466, 18.23], [6.578, 9.254, 23.294], [0.109, 0.691, 14.883], [2.796, 2.258, 21.908], [5.324, 9.252, 21.71], [9.158, 4.007, 22.186], [0.03, 0.507, 23.661], [6.512, 7.678, 19.254], [8.046, 9.256, 21.9], [4.199, 3.957, 20.095], [9.284, 0.477, 20.031], [3.908, 7.51, 22.198], [1.952, 6.778, 16.492], [7.725, 7.506, 23.717], [2.47, 4.008, 23.72], [4.311, 5.676, 18.126], [5.282, 4.01, 23.669], [1.843, 2.609, 18.815], [7.723, 4.008, 23.712], [1.32, 9.256, 23.293], [9.622, 4.004, 19.914], [0.028, 7.507, 23.661], [6.656, 0.49, 19.872], [6.401, 9.735, 17.732], [5.736, 5.864, 19.544], [8.437, 0.317, 16.169], [0.074, 2.092, 19.545], [0.072, 5.752, 21.704], [2.815, 6.735, 13.927], [1.322, 5.755, 23.292], [6.577, 5.758, 23.293], [1.268, 7.666, 19.289], [4.364, 2.249, 18.056], [9.443, 9.352, 17.91], [9.159, 0.508, 22.188], [2.793, 9.26, 21.908], [2.469, 0.508, 23.723], [2.794, 5.759, 21.906], [0.068, 2.255, 21.706], [7.725, 0.506, 23.715], [3.91, 0.508, 22.199], [7.021, 2.28, 17.99], [0.8, 5.188, 16.516], [-0.012, 9.171, 19.587], [5.393, 9.343, 19.542], [3.91, 4.01, 22.196], [1.727, 5.259, 18.577], [3.299, 3.941, 18.329], [4.32, 7.779, 16.705], [0.07, 9.253, 21.706], [8.042, 2.257, 21.899], [1.322, 2.257, 23.292], [2.468, 7.508, 23.721], [0.066, 5.923, 19.592], [0.473, 3.084, 16.108], [9.747, 5.534, 17.766], [5.122, 8.394, 14.394], [4.667, 9.598, 11.87], [1.544, 9.27, 16.542], [4.119, 7.402, 20.072], [3.48, 10.19, 14.137], [2.725, 4.055, 16.123], [6.809, 5.947, 13.157], [1.196, 7.382, 12.618], [3.63, 9.34, 18.46], [6.791, 4.088, 19.74], [3.053, 8.265, 15.277], [6.65, 7.79, 16.673], [0.609, 5.294, 14.538], [4.113, 0.687, 20.07], [8.779, 5.909, 14.143], [9.12, 2.072, 15.529], [9.364, 7.466, 20.097], [2.595, 4.745, 13.745], [1.668, 0.456, 13.676], [10.13, 9.372, 15.918], [8.895, 7.783, 15.492]]}, "notes_on_the_results": {"known_limit": "Where our DFT code holds a lanthanide's 4f shell in the core, it uses pslibrary's PAW files with an added f projector. That projector was set by agreement with VASP, so a repeat in VASP isn't wholly independent. "}, "run_times": ["melt and quench of 2 cells with the learned potential PET-MAD, 64 runs (167 atoms): 2,367 to 5,759 s each on 4 vCPUs (AMD EPYC, Intel Xeon).", "r²SCAN relaxation in our DFT code, 127 runs (167 atoms): 127 to 958 s each on 16 vCPUs (AMD EPYC, Intel Xeon).", "HSE06 single point in our DFT code, 4 runs (167 atoms): 510 to 1,216 s each on 16 vCPUs (AMD EPYC, Intel Xeon)."]}